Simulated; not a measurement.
{"formula": "Ca2(AsO4)Cl", "space_group": "Pbcm", "property": "infrared spectrum", "method": {"name": "r²SCAN, from the harmonic vibrations at Γ and the Born charges", "program": "dft", "known_error": "In our tests of r²SCAN on 200 measured infrared and Raman lines of 41 crystals, half of the frequencies were within 1.6% and nine in ten within 7%, soft ones worst, but no intensity was compared with a measurement."}, "notes": ["By symmetry, the optical modes are 12Ag + 14B1g + 12B2g + 10B3g, seen in Raman spectra alone; 11B1u + 13B2u + 11B3u, seen in infrared spectra alone; and 10Au, seen in neither.", "Only a few kinds of bond are examined in naming a mode's motion, so it may also stretch others.", "The lines are at their harmonic, transverse frequencies. Stability away from Γ wasn't calculated. Intensities are areas, averaged over directions and for a mole of the formula as it's written. A relative one has the largest as 100, and is null where symmetry forbids the line. Brackets give the direction of the field that is absorbed. Only the main shares of the kinetic energy are given.", "The remaining notes are on the crystal's structure and ground state.", "The gap in r²SCAN is typically 20 to 30% too narrow, by our tests."], "structure": {"cell": {"a": 6.304, "b": 7.102, "c": 11.028}, "sites": [["Ca", "4c", 0.1238, 0.25, 0], ["Ca", "4d", 0.3606, 0.5241, 0.25], ["As", "4c", 0.6275, 0.25, 0], ["O", "8e", 0.2101, 0.5667, 0.0281], ["O", "8e", 0.4676, 0.2361, 0.6231], ["Cl", "4d", 0.009, 0.8036, 0.25]], "relaxed_in": "r²SCAN", "starting_structure": "a measured one from the Crystallography Open Database"}, "values": {"infrared_active_lines": 35, "strongest_line_cm-1": 809, "its_intensity_km_per_mol": 566, "total_intensity_km_per_mol": 3861, "highest_polar_longitudinal_frequency_cm-1": 898, "lines": [{"frequency_cm-1": 61, "symmetry": "Ag", "relative_intensity": null, "raman_active": true, "kinetic_energy": "Cl 95%"}, {"frequency_cm-1": 65, "symmetry": "B2u (∥ b)", "relative_intensity": 2, "raman_active": false, "kinetic_energy": "Cl 86%"}, {"frequency_cm-1": 75, "symmetry": "Au", "relative_intensity": null, "raman_active": false, "kinetic_energy": "As 45%, O 31%, Ca 23%", "motion": "shifts AsO₄ groups"}, {"frequency_cm-1": 81, "symmetry": "B1u (∥ c)", "relative_intensity": 0, "raman_active": false, "kinetic_energy": "As 39%, Ca 33%, O 28%", "motion": "shifts AsO₄ groups"}, {"frequency_cm-1": 95, "symmetry": "B2g", "relative_intensity": null, "raman_active": true, "kinetic_energy": "Ca 36%, Cl 32%, O 20%"}, {"frequency_cm-1": 107, "symmetry": "B1g", "relative_intensity": null, "raman_active": true, "kinetic_energy": "Ca 63%, O 15%"}, {"frequency_cm-1": 111, "symmetry": "Ag", "relative_intensity": null, "raman_active": true, "kinetic_energy": "Ca 33%, O 32%, As 19%"}, {"frequency_cm-1": 119, "symmetry": "B2g", "relative_intensity": null, "raman_active": true, "kinetic_energy": "O 38%, Ca 33%, As 29%"}, {"frequency_cm-1": 122, "symmetry": "B1g", "relative_intensity": null, "raman_active": true, "kinetic_energy": "Ca 43%, O 21%, Cl 19%"}, {"frequency_cm-1": 123, "symmetry": "B3g", "relative_intensity": null, "raman_active": true, "kinetic_energy": "As 42%, O 35%, Ca 21%", "motion": "shifts AsO₄ groups"}, {"frequency_cm-1": 127, "symmetry": "B1g", "relative_intensity": null, "raman_active": true, "kinetic_energy": "Cl 80%"}, {"frequency_cm-1": 128, "symmetry": "B1u (∥ c)", "relative_intensity": 1, "raman_active": false, "kinetic_energy": "Ca 34%, O 29%, Cl 26%"}, {"frequency_cm-1": 132, "symmetry": "B3u (∥ a)", "relative_intensity": 7, "raman_active": false, "kinetic_energy": "Cl 77%, Ca 17%"}, {"frequency_cm-1": 134, "symmetry": "B2g", "relative_intensity": null, "raman_active": true, "kinetic_energy": "As 47%, O 28%, Ca 24%", "motion": "shifts AsO₄ groups"}, {"frequency_cm-1": 136, "symmetry": "B2u (∥ b)", "relative_intensity": 1, "raman_active": false, "kinetic_energy": "Ca 39%, As 28%, Cl 19%"}, {"frequency_cm-1": 138, "symmetry": "B2u (∥ b)", "relative_intensity": 0, "raman_active": false, "kinetic_energy": "Ca 63%, O 20%"}, {"frequency_cm-1": 146, "symmetry": "Ag", "relative_intensity": null, "raman_active": true, "kinetic_energy": "Ca 68%, As 15%"}, {"frequency_cm-1": 149, "symmetry": "B1g", "relative_intensity": null, "raman_active": true, "kinetic_energy": "Ca 37%, As 32%, O 25%"}, {"frequency_cm-1": 151, "symmetry": "B3u (∥ a)", "relative_intensity": 0, "raman_active": false, "kinetic_energy": "Ca 55%, Cl 24%"}, {"frequency_cm-1": 153, "symmetry": "B2g", "relative_intensity": null, "raman_active": true, "kinetic_energy": "O 59%, Ca 38%", "motion": "turns AsO₄ groups"}, {"frequency_cm-1": 157, "symmetry": "Au", "relative_intensity": null, "raman_active": false, "kinetic_energy": "O 53%, Ca 39%"}, {"frequency_cm-1": 159, "symmetry": "Ag", "relative_intensity": null, "raman_active": true, "kinetic_energy": "Ca 45%, Cl 37%"}, {"frequency_cm-1": 162, "symmetry": "B1u (∥ c)", "relative_intensity": 33, "raman_active": false, "kinetic_energy": "Ca 55%, O 21%"}, {"frequency_cm-1": 163, "symmetry": "B1g", "relative_intensity": null, "raman_active": true, "kinetic_energy": "Ca 46%, As 28%, O 22%"}, {"frequency_cm-1": 168, "symmetry": "B2u (∥ b)", "relative_intensity": 0, "raman_active": false, "kinetic_energy": "Ca 81%"}, {"frequency_cm-1": 169, "symmetry": "Au", "relative_intensity": null, "raman_active": false, "kinetic_energy": "Cl 89%"}, {"frequency_cm-1": 169, "symmetry": "B3u (∥ a)", "relative_intensity": 2, "raman_active": false, "kinetic_energy": "O 69%, Cl 17%", "motion": "turns AsO₄ groups"}, {"frequency_cm-1": 170, "symmetry": "B3g", "relative_intensity": null, "raman_active": true, "kinetic_energy": "Cl 81%, Ca 15%"}, {"frequency_cm-1": 179, "symmetry": "B2g", "relative_intensity": null, "raman_active": true, "kinetic_energy": "O 37%, Ca 29%, As 20%"}, {"frequency_cm-1": 180, "symmetry": "B2u (∥ b)", "relative_intensity": 3, "raman_active": false, "kinetic_energy": "Cl 64%, Ca 22%"}, {"frequency_cm-1": 181, "symmetry": "B1g", "relative_intensity": null, "raman_active": true, "kinetic_energy": "O 59%, Ca 29%", "motion": "turns AsO₄ groups"}, {"frequency_cm-1": 190, "symmetry": "B2g", "relative_intensity": null, "raman_active": true, "kinetic_energy": "Cl 48%, O 30%, Ca 18%"}, {"frequency_cm-1": 195, "symmetry": "B1u (∥ c)", "relative_intensity": 48, "raman_active": false, "kinetic_energy": "Ca 53%, O 38%"}, {"frequency_cm-1": 197, "symmetry": "Ag", "relative_intensity": null, "raman_active": true, "kinetic_energy": "Ca 50%, Cl 42%"}, {"frequency_cm-1": 200, "symmetry": "B1g", "relative_intensity": null, "raman_active": true, "kinetic_energy": "O 62%, Ca 33%", "motion": "turns AsO₄ groups"}, {"frequency_cm-1": 207, "symmetry": "Au", "relative_intensity": null, "raman_active": false, "kinetic_energy": "Ca 57%, O 42%"}, {"frequency_cm-1": 208, "symmetry": "B1u (∥ c)", "relative_intensity": 0, "raman_active": false, "kinetic_energy": "Cl 42%, O 40%"}, {"frequency_cm-1": 212, "symmetry": "B1g", "relative_intensity": null, "raman_active": true, "kinetic_energy": "Cl 73%"}, {"frequency_cm-1": 214, "symmetry": "B3u (∥ a)", "relative_intensity": 21, "raman_active": false, "kinetic_energy": "Cl 60%, O 24%, Ca 16%"}, {"frequency_cm-1": 215, "symmetry": "B2g", "relative_intensity": null, "raman_active": true, "kinetic_energy": "Ca 55%, O 41%"}, {"frequency_cm-1": 216, "symmetry": "B3g", "relative_intensity": null, "raman_active": true, "kinetic_energy": "O 57%, Ca 42%", "motion": "turns AsO₄ groups"}, {"frequency_cm-1": 217, "symmetry": "B2u (∥ b)", "relative_intensity": 11, "raman_active": false, "kinetic_energy": "O 53%, Ca 29%, As 17%"}, {"frequency_cm-1": 227, "symmetry": "Ag", "relative_intensity": null, "raman_active": true, "kinetic_energy": "Ca 69%, O 28%"}, {"frequency_cm-1": 229, "symmetry": "B2u (∥ b)", "relative_intensity": 23, "raman_active": false, "kinetic_energy": "Ca 66%, As 22%"}, {"frequency_cm-1": 233, "symmetry": "B3g", "relative_intensity": null, "raman_active": true, "kinetic_energy": "O 54%, Ca 33%"}, {"frequency_cm-1": 236, "symmetry": "B3u (∥ a)", "relative_intensity": 69, "raman_active": false, "kinetic_energy": "Ca 72%, O 21%"}, {"frequency_cm-1": 239, "symmetry": "Au", "relative_intensity": null, "raman_active": false, "kinetic_energy": "Ca 71%, O 25%"}, {"frequency_cm-1": 246, "symmetry": "Ag", "relative_intensity": null, "raman_active": true, "kinetic_energy": "O 73%, Ca 21%"}, {"frequency_cm-1": 248, "symmetry": "B1u (∥ c)", "relative_intensity": 10, "raman_active": false, "kinetic_energy": "Ca 62%, O 27%"}, {"frequency_cm-1": 254, "symmetry": "B2u (∥ b)", "relative_intensity": 18, "raman_active": false, "kinetic_energy": "O 46%, Ca 45%"}, {"frequency_cm-1": 255, "symmetry": "B3u (∥ a)", "relative_intensity": 6, "raman_active": false, "kinetic_energy": "Ca 83%"}, {"frequency_cm-1": 256, "symmetry": "B3g", "relative_intensity": null, "raman_active": true, "kinetic_energy": "Ca 70%, O 18%"}, {"frequency_cm-1": 261, "symmetry": "B1g", "relative_intensity": null, "raman_active": true, "kinetic_energy": "Ca 67%, O 29%"}, {"frequency_cm-1": 277, "symmetry": "B1g", "relative_intensity": null, "raman_active": true, "kinetic_energy": "Ca 53%, O 35%"}, {"frequency_cm-1": 280, "symmetry": "B2u (∥ b)", "relative_intensity": 3, "raman_active": false, "kinetic_energy": "O 86%", "motion": "turns AsO₄ groups"}, {"frequency_cm-1": 280, "symmetry": "B2g", "relative_intensity": null, "raman_active": true, "kinetic_energy": "Ca 63%, O 28%"}, {"frequency_cm-1": 280, "symmetry": "B1u (∥ c)", "relative_intensity": 8, "raman_active": false, "kinetic_energy": "O 85%", "motion": "turns AsO₄ groups"}, {"frequency_cm-1": 304, "symmetry": "B3g", "relative_intensity": null, "raman_active": true, "kinetic_energy": "O 82%", "motion": "bends AsO₄ groups"}, {"frequency_cm-1": 310, "symmetry": "Ag", "relative_intensity": null, "raman_active": true, "kinetic_energy": "O 87%", "motion": "bends AsO₄ groups"}, {"frequency_cm-1": 336, "symmetry": "Au", "relative_intensity": null, "raman_active": false, "kinetic_energy": "O 99%", "motion": "bends AsO₄ groups"}, {"frequency_cm-1": 347, "symmetry": "B1u (∥ c)", "relative_intensity": 5, "raman_active": false, "kinetic_energy": "O 80%, As 17%", "motion": "bends AsO₄ groups"}, {"frequency_cm-1": 354, "symmetry": "B3u (∥ a)", "relative_intensity": 2, "raman_active": false, "kinetic_energy": "O 95%", "motion": "bends AsO₄ groups"}, {"frequency_cm-1": 359, "symmetry": "B2u (∥ b)", "relative_intensity": 60, "raman_active": false, "kinetic_energy": "O 80%, As 16%", "motion": "bends AsO₄ groups"}, {"frequency_cm-1": 372, "symmetry": "B3g", "relative_intensity": null, "raman_active": true, "kinetic_energy": "O 96%", "motion": "bends AsO₄ groups"}, {"frequency_cm-1": 374, "symmetry": "B2g", "relative_intensity": null, "raman_active": true, "kinetic_energy": "O 79%, As 19%", "motion": "bends AsO₄ groups"}, {"frequency_cm-1": 381, "symmetry": "Ag", "relative_intensity": null, "raman_active": true, "kinetic_energy": "O 99%", "motion": "bends AsO₄ groups"}, {"frequency_cm-1": 394, "symmetry": "B1g", "relative_intensity": null, "raman_active": true, "kinetic_energy": "O 75%, As 16%", "motion": "bends AsO₄ groups"}, {"frequency_cm-1": 412, "symmetry": "Au", "relative_intensity": null, "raman_active": false, "kinetic_energy": "O 70%, As 24%", "motion": "bends AsO₄ groups"}, {"frequency_cm-1": 418, "symmetry": "Au", "relative_intensity": null, "raman_active": false, "kinetic_energy": "O 94%", "motion": "bends AsO₄ groups"}, {"frequency_cm-1": 422, "symmetry": "B1u (∥ c)", "relative_intensity": 20, "raman_active": false, "kinetic_energy": "O 67%, As 26%", "motion": "bends AsO₄ groups"}, {"frequency_cm-1": 422, "symmetry": "B3u (∥ a)", "relative_intensity": 30, "raman_active": false, "kinetic_energy": "O 67%, As 27%", "motion": "bends AsO₄ groups"}, {"frequency_cm-1": 438, "symmetry": "B3u (∥ a)", "relative_intensity": 2, "raman_active": false, "kinetic_energy": "O 97%", "motion": "bends AsO₄ groups"}, {"frequency_cm-1": 451, "symmetry": "B2u (∥ b)", "relative_intensity": 7, "raman_active": false, "kinetic_energy": "O 81%", "motion": "bends AsO₄ groups"}, {"frequency_cm-1": 451, "symmetry": "B3g", "relative_intensity": null, "raman_active": true, "kinetic_energy": "O 76%, As 19%", "motion": "bends AsO₄ groups"}, {"frequency_cm-1": 454, "symmetry": "Ag", "relative_intensity": null, "raman_active": true, "kinetic_energy": "O 78%, As 19%", "motion": "bends AsO₄ groups"}, {"frequency_cm-1": 467, "symmetry": "B2g", "relative_intensity": null, "raman_active": true, "kinetic_energy": "O 79%, As 16%", "motion": "bends AsO₄ groups"}, {"frequency_cm-1": 486, "symmetry": "B1g", "relative_intensity": null, "raman_active": true, "kinetic_energy": "O 82%", "motion": "bends AsO₄ groups"}, {"frequency_cm-1": 784, "symmetry": "B1u (∥ c)", "relative_intensity": 56, "raman_active": false, "kinetic_energy": "O 81%, As 19%", "motion": "stretches As–O antisymmetrically"}, {"frequency_cm-1": 792, "symmetry": "B2g", "relative_intensity": null, "raman_active": true, "kinetic_energy": "O 81%, As 19%", "motion": "stretches As–O antisymmetrically"}, {"frequency_cm-1": 809, "symmetry": "B2u (∥ b)", "relative_intensity": 100, "raman_active": false, "kinetic_energy": "O 82%, As 17%", "motion": "stretches As–O antisymmetrically"}, {"frequency_cm-1": 811, "symmetry": "Au", "relative_intensity": null, "raman_active": false, "kinetic_energy": "O 89%", "motion": "stretches As–O"}, {"frequency_cm-1": 814, "symmetry": "B3g", "relative_intensity": null, "raman_active": true, "kinetic_energy": "O 89%", "motion": "stretches As–O"}, {"frequency_cm-1": 824, "symmetry": "B1g", "relative_intensity": null, "raman_active": true, "kinetic_energy": "O 82%, As 18%", "motion": "stretches As–O antisymmetrically"}, {"frequency_cm-1": 827, "symmetry": "Ag", "relative_intensity": null, "raman_active": true, "kinetic_energy": "O 93%", "motion": "stretches As–O"}, {"frequency_cm-1": 827, "symmetry": "B3u (∥ a)", "relative_intensity": 30, "raman_active": false, "kinetic_energy": "O 93%", "motion": "stretches As–O"}, {"frequency_cm-1": 833, "symmetry": "B1u (∥ c)", "relative_intensity": 38, "raman_active": false, "kinetic_energy": "O 80%, As 20%", "motion": "stretches As–O antisymmetrically"}, {"frequency_cm-1": 851, "symmetry": "B2g", "relative_intensity": null, "raman_active": true, "kinetic_energy": "O 80%, As 20%", "motion": "stretches As–O antisymmetrically"}, {"frequency_cm-1": 852, "symmetry": "B1g", "relative_intensity": null, "raman_active": true, "kinetic_energy": "O 80%, As 20%", "motion": "stretches As–O antisymmetrically"}, {"frequency_cm-1": 855, "symmetry": "Au", "relative_intensity": null, "raman_active": false, "kinetic_energy": "O 90%", "motion": "stretches As–O"}, {"frequency_cm-1": 862, "symmetry": "B3u (∥ a)", "relative_intensity": 56, "raman_active": false, "kinetic_energy": "O 87%", "motion": "stretches As–O"}, {"frequency_cm-1": 862, "symmetry": "B3g", "relative_intensity": null, "raman_active": true, "kinetic_energy": "O 91%", "motion": "stretches As–O"}, {"frequency_cm-1": 867, "symmetry": "Ag", "relative_intensity": null, "raman_active": true, "kinetic_energy": "O 88%", "motion": "stretches As–O"}, {"frequency_cm-1": 876, "symmetry": "B2u (∥ b)", "relative_intensity": 8, "raman_active": false, "kinetic_energy": "O 78%, As 21%", "motion": "stretches As–O antisymmetrically"}]}, "ground_state": {"method": "r²SCAN", "program": "dft", "energy_above_hull_meV_per_atom": 0, "magnetic_order": "none"}, "notes_on_the_results": {"notes": ["The Born charges, as means over directions and each element's atoms, are 2.49 for Ca, 3.26 for As, −1.76 for O and −1.18 for Cl. A line's dipole needn't follow from the mean Born charges, since their principal values run from −2.40 to −1.29 for O and from −1.45 to −0.76 for Cl."]}, "run_times": {"this_property": ["r²SCAN DFPT Γ-point phonons, permittivity and Born charges with their ground state (32 atoms, 24 k-points, further k-points of its own for the field's response): 1.8 min on 16 vCPUs (Intel Xeon)."]}}